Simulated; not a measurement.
{"formula": "K4Na2Si6O15", "space_group": "C2/c", "property": "elastic stiffness", "method": {"name": "r²SCAN, from the stresses under small strains with the atoms relaxed, at 0 K", "program": "dft", "known_error": "In our tests of r²SCAN on semiconductors and insulators without moments, the bulk modulus was typically 6% from the measured one (167 crystals), and the shear modulus 4%, mostly too high (57)."}, "notes": ["The remaining notes are on the crystal's structure and ground state.", "The gap in r²SCAN is typically 20 to 30% too narrow, by our tests."], "caution": "Some of these results are doubtful; see the notes after them.", "structure": {"cell": {"a": 19.759, "b": 7.329, "c": 12.685, "beta": 117.91}, "sites": [["K", "8f", 0.0634, 0.1257, 0.1686], ["K", "8f", 0.2479, 0.3167, 0.1634], ["Na", "8f", 0.0813, 0.4121, 0.5904], ["Si", "8f", 0.0665, 0.2463, 0.887], ["Si", "8f", 0.1507, 0.1076, 0.5007], ["Si", "8f", 0.1746, 0.4531, 0.3856], ["O", "4e", 0, 0.7249, 0.25], ["O", "8f", 0.0422, 0.3157, 0.9815], ["O", "8f", 0.0867, 0.0254, 0.8961], ["O", "8f", 0.1321, 0.3089, 0.435], ["O", "8f", 0.1441, 0.1144, 0.6194], ["O", "8f", 0.1457, 0.3434, 0.9021], ["O", "8f", 0.1596, 0.4164, 0.2545], ["O", "8f", 0.234, 0.04, 0.5144]], "relaxed_in": "r²SCAN", "starting_structure": "a measured one from the Crystallography Open Database"}, "values": {"bulk_modulus_GPa": null, "shear_modulus_GPa": null, "young_modulus_GPa": null, "poisson_ratio": null, "elastically_stable": null, "elastic_constants_GPa": null, "density_g_per_cm3": 2.5}, "ground_state": {"method": "r²SCAN", "program": "dft", "energy_above_hull_meV_per_atom": 4, "magnetic_order": "none"}, "notes_on_the_results": {"notes": ["A strain of about 1% moves atoms by up to 0.30 Å, too far for the stresses to be taken as linear in it, so there are no reliable elastic constants. The crystal is very soft along that motion, or unstable. Atoms of the site O1, counting that element's sites in the structure's order, move furthest, one of them roughly along [10−1], under the strain ε₅ = −1.5%, ε₆ = +1.5% (x along a and y in the plane of a and b).", "A linear fit to the stresses all the same gives, in GPa, C₁₁ = 73.8, C₁₂ = 34.2, C₁₃ = 13.7, C₂₂ = 92.1, C₂₃ = 28.0, C₃₃ = 84.2, C₄₄ = 18.4, C₅₅ = 15.4, C₆₆ = 24.6, C₁₅ = 5.0, C₂₅ = −3.8, C₃₅ = −3.0, C₄₆ = 13.7 (atoms relaxed under strains of about 1%, x along a and y in the plane of a and b). Hill's mean of those gives a bulk modulus of 43.9 GPa and a shear modulus of 19.8 GPa. These numbers may be far off, and don't count as results."]}, "run_times": {"this_property": ["r²SCAN relaxation in a fixed cell for the elastic constants, 8 runs (54 atoms, 24 k-points): from 26 s (7 steps) to 98 s (12 steps) on 16 vCPUs (AMD EPYC), summing to 6.5 min."]}}